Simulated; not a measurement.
{"material": "amorphous Zr₄₅Cu₃₆P₁₉", "family": "amorphous metals", "design": {"base": "Zr", "second": "P", "second_percent": 19, "third": "Cu", "third_percent": 36, "fourth": null, "fourth_percent": 0}, "nominal_atomic_percent": {"Cu": 36.0, "P": 19.0, "Zr": 45.0}, "method": "One cell of this glass, which learned potentials quenched from the melt and DFT then relaxed. One cell's values scatter about the glass's. So fast a quench leaves more disorder than a real glass has, and the composition may really crystallise or unmix. VASP then calculated the cells in r²SCAN at one k-point, without spin. A cell counts as relaxed if no force is over 0.15 eV/Å. For the moduli, our DFT code relaxed the atoms of this cell further, to a tolerance of 0.01 eV/Å, in r²SCAN at one k-point, at VASP's volume and with spin treated as in VASP. No atom moved by more than 0.05 Å. Our DFT code then relaxed the atoms again under each of six strains, at ±1%. A cell gives no moduli if an atom then moves by over 0.15 Å. One k-point is coarse for a metal, so a finer mesh could move the moduli either way. The moduli are Voigt's averages, an upper bound. Neighbours are counted within the mean of their solid-angle shells (but within 0.4 Å of the sum of their covalent radii for a pair of B or P with B, Si, P or Ge), and their means are over the atoms. The mean bond length averages each kind of bond's median. The formation energy is from the elements' crystals and molecules, whose runs had their own cutoff and k-meshes, with no correction.", "check_against_measurements": {"summary": "Against measurements on amorphous metals, this method's mean error, and its root-mean-square error in a change, were: density 3% high and 9% (31 cases); Young's modulus 9% low and 17% (58 cases, and 2 with no value). Over amorphous materials of all sorts, they were 1% high and 2% for 50 bond lengths, and 1% high and 13% for 53 coordination numbers. No formation energy or thermal conductivity was compared. Magnetisations were compared almost only for alloys rich in Fe, Co and Ni. The spins start parallel, so a dilute alloy can keep a moment here and really be no ferromagnet, as Co₄₅Y₅₅ did, with 0.12 T. Moduli for which DFT relaxed the atoms under strain, as here, weren't compared with measurements. In those that were, a learned potential proposed how the atoms shift, which relaxes them less fully, and so gives stiffer values. So this record's method is probably further below measured moduli, on average, than that comparison shows.", "properties": {"density": {"bar": "missed, with an error in a change of 9%, against a bar of 5.5% and 80% for predicting no change", "least_change_taken_as_resolved": "10%"}, "Young's modulus": {"bar": "unchecked", "least_change_taken_as_resolved": "22%"}}}, "atoms_in_the_cell": {"Cu": 37, "P": 19, "Zr": 46}, "density_g_per_cm3": 6.861, "youngs_modulus_gpa": 96.482, "mean_coordination": 11.647, "mean_bond_length_angstrom": 2.869, "formation_energy_ev_per_atom": -0.538, "bulk_modulus_gpa": 128.804, "shear_modulus_gpa": 35.08, "failures": [], "structure_from_the_learned_potential": {"cubic_cell_side_angstrom": 12.009, "positions_angstrom": {"Cu": [[11.609, 11.004, 3.085], [9.433, 8.116, 11.315], [10.538, 0.308, 8.73], [4.606, 8.714, 7.118], [6.752, 5.455, 7.417], [2.545, 4.547, 1.342], [1.444, 0.525, 3.394], [10.756, 9.638, 4.805], [4.468, 3.148, 3.976], [6.155, 10.224, 8.387], [7.127, 9.568, 6.363], [7.35, 8.118, 0.626], [10.15, 10.314, 10.067], [10.884, 11.42, 6.543], [8.14, 7.432, 7.378], [6.104, 5.004, 3.722], [8.141, 9.085, 9.369], [4.521, 4.892, 5.65], [8.649, 4.547, 2.709], [1.673, 6.2, 10.08], [9.065, 6.269, 0.95], [6.023, 7.753, 8.634], [7.466, 7.02, 3.136], [0.786, 0.193, 1.116], [1.367, 4.103, 11.31], [9.576, 11.558, 1.864], [8.616, 11.011, 7.612], [1.171, 1.413, 11.059], [9.861, 6.538, 3.385], [10.994, 7.092, 5.447], [8.802, 8.209, 5.108], [1.19, 0.832, 7.414], [8.573, 10.3, 11.984], [1.179, 2.48, 1.283], [4.7, 3.578, 1.605], [8.324, 5.768, 5.357], [3.2, 2.429, 11.971]], "P": [[1.827, 9.519, 11.421], [11.29, 3.514, 6.954], [1.299, 8.913, 7.842], [9.13, 2.139, 4.428], [5.008, 7.405, 11.799], [5.27, 0.265, 9.551], [5.829, 0.794, 4.282], [4.625, 2.959, 7.019], [9.736, 7.125, 9.097], [9.168, 2.316, 9.511], [0.96, 5.678, 4.751], [3.0, 8.577, 4.0], [4.661, 10.881, 1.01], [7.02, 9.313, 3.991], [8.275, 0.994, 0.62], [2.015, 4.285, 9.068], [11.189, 7.408, 0.818], [6.305, 3.973, 11.251], [11.393, 3.188, 11.969]], "Zr": [[6.951, 3.304, 5.628], [11.82, 2.79, 9.255], [5.127, 8.468, 2.269], [5.745, 1.46, 11.858], [11.961, 8.202, 10.103], [9.235, 4.696, 8.089], [7.303, 6.234, 10.27], [2.369, 10.171, 2.086], [10.581, 0.709, 11.407], [4.777, 10.414, 4.931], [1.908, 7.204, 0.591], [2.565, 7.347, 6.191], [7.879, 0.095, 9.96], [3.497, 10.933, 7.938], [10.618, 2.002, 2.301], [5.89, 9.801, 10.983], [1.596, 3.239, 3.65], [8.764, 3.466, 11.796], [0.739, 11.021, 9.312], [9.225, 8.941, 2.419], [7.153, 2.332, 2.607], [3.24, 1.103, 5.557], [8.541, 11.556, 4.739], [1.37, 10.355, 5.442], [11.791, 5.033, 1.886], [1.909, 3.815, 6.486], [5.955, 7.187, 5.427], [0.391, 7.967, 3.275], [3.981, 4.994, 11.069], [3.117, 11.709, 11.189], [6.436, 5.568, 1.226], [10.882, 5.567, 10.882], [10.64, 4.321, 4.728], [0.163, 6.05, 7.756], [4.203, 5.442, 8.159], [11.587, 9.95, 0.608], [3.357, 8.241, 9.699], [10.532, 8.976, 7.357], [3.879, 1.035, 2.318], [11.771, 1.408, 5.261], [6.556, 2.957, 8.944], [3.37, 5.88, 3.406], [6.095, 0.542, 6.987], [9.158, 1.732, 7.016], [6.857, 11.214, 2.16], [3.259, 1.992, 9.016]]}}, "structure_relaxed_by_dft": {"cubic_cell_side_angstrom": 11.998, "positions_angstrom": {"Cu": [[11.695, 10.916, 3.038], [9.467, 8.138, 11.288], [10.488, 0.269, 8.719], [4.4, 8.693, 7.092], [6.71, 5.41, 7.298], [2.671, 4.441, 1.408], [1.466, 0.503, 3.414], [10.768, 9.644, 4.777], [4.423, 3.292, 3.72], [6.05, 10.185, 8.388], [7.106, 9.47, 6.416], [7.397, 8.151, 0.64], [10.15, 10.291, 10.049], [10.815, 11.419, 6.531], [8.245, 7.335, 7.323], [6.109, 5.058, 3.726], [8.114, 9.07, 9.305], [4.402, 4.824, 5.592], [8.558, 4.633, 2.699], [1.724, 6.226, 9.886], [9.046, 6.275, 0.927], [6.058, 7.724, 8.392], [7.492, 7.053, 3.166], [0.832, 0.153, 1.141], [1.363, 4.179, 11.35], [9.646, 11.561, 1.901], [8.587, 10.958, 7.61], [1.189, 1.433, 11.086], [9.878, 6.55, 3.366], [10.994, 7.107, 5.423], [8.8, 8.233, 5.113], [1.268, 0.887, 7.381], [8.595, 10.32, 0.008], [1.144, 2.473, 1.329], [4.87, 3.481, 1.374], [8.226, 5.77, 5.281], [3.182, 2.388, 11.979]], "P": [[1.882, 9.485, 11.409], [11.209, 3.458, 6.962], [1.371, 9.16, 7.849], [9.096, 2.06, 4.436], [4.914, 7.387, 11.802], [5.295, 0.198, 9.543], [5.881, 0.824, 4.276], [4.639, 2.99, 7.065], [9.702, 7.129, 9.13], [9.156, 2.329, 9.503], [0.858, 5.592, 4.721], [3.133, 8.573, 4.137], [4.67, 10.882, 1.012], [7.012, 9.285, 3.997], [8.315, 0.959, 0.628], [2.045, 4.231, 9.103], [11.204, 7.375, 0.889], [6.261, 3.933, 11.389], [11.393, 3.217, 11.959]], "Zr": [[6.888, 3.201, 5.539], [11.836, 2.733, 9.25], [5.119, 8.499, 2.283], [5.76, 1.309, 11.876], [0.022, 8.185, 10.005], [9.157, 4.661, 8.152], [7.22, 6.255, 10.242], [2.427, 10.054, 2.075], [10.621, 0.704, 11.384], [4.857, 10.482, 4.991], [1.896, 7.126, 0.512], [2.285, 7.31, 6.3], [7.909, 0.114, 9.967], [3.477, 11.033, 7.885], [10.584, 2.034, 2.296], [5.955, 9.78, 11.036], [1.557, 3.182, 3.73], [8.752, 3.461, 11.81], [0.73, 11.135, 9.363], [9.241, 8.985, 2.445], [7.193, 2.346, 2.569], [3.333, 1.214, 5.528], [8.48, 11.506, 4.798], [1.433, 10.399, 5.405], [11.883, 5.062, 1.95], [1.87, 3.804, 6.55], [5.716, 7.227, 5.329], [0.45, 7.982, 3.29], [3.972, 4.977, 11.038], [3.122, 11.693, 11.153], [6.393, 5.687, 1.235], [10.907, 5.572, 10.884], [10.494, 4.257, 4.744], [11.908, 5.911, 7.711], [4.215, 5.452, 8.158], [11.598, 9.901, 0.528], [3.475, 8.281, 9.692], [10.642, 8.951, 7.343], [3.864, 1.045, 2.34], [11.73, 1.397, 5.282], [6.536, 2.99, 9.026], [3.216, 5.943, 3.434], [6.09, 0.602, 7.014], [9.113, 1.737, 7.022], [6.874, 11.214, 2.191], [3.326, 1.95, 9.045]]}}, "run_times": ["tight r²SCAN relaxation in our DFT code, 6 runs (98 to 102 atoms): 26 to 215 s each on 16 vCPUs (AMD EPYC, Intel Xeon).", "r²SCAN relaxations in our DFT code at a strain of each sign, 28 runs (98 to 102 atoms): 52 to 234 s each on 16 vCPUs (AMD EPYC, Intel Xeon)."]}